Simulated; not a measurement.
{"formula": "Rh5SnSi", "space_group": "P4/mmm", "property": "orbital make-up of the electronic states", "method": {"name": "r²SCAN, with Löwdin's projections of the states", "program": "our DFT code", "known_error": "In our tests on 61 crystals, our DFT code and VASP agreed within 0.05 eV on a centre and 1 point on a share nine times in ten, but another choice of orbitals often changes a share by 10 to 60% of itself, and typically moves a centre by 0.1 eV, or by 0.3 for an early metal's d and 0.7 for a metal's p."}, "notes": ["Our DFT code projects the states on free atoms' orbitals, made orthogonal by Löwdin's method, and our own script averages over energy, so counts and shares are approximate.", "A shell's centre is the mean energy of the middle 80% of its filled states, over all its element's atoms, and its marks are the means around their 10% and 90% points. Its count includes its share of the bonds, so a formally empty shell has one too.", "Energies are from the Fermi level, and states are counted down to −12 eV, or −17 for Sn 5s, Sn 5p and Si 3p. A shell may have gaps between its marks, so its centre is a mean and needn't be a level. Weight in a distant band can pull a mark far out, and the centre too.", "Densities of states are of both spins, and are converged to about 5%, except beside narrow peaks and in dips. Those at the Fermi level are averaged over about 0.1 eV, so beside a steep edge they take in its tail.", "The rest of the states lies in shells that aren't named, such as most elements' outer s, or in no orbital, as between the atoms. Most metals' empty p shells aren't projected on, so their neighbours' counts and shares take in part of that weight.", "These states are calculated without spin–orbit coupling, which would split Sn 5p."], "structure": {"cell": {"a": 4.014, "c": 6.461}, "sites": [["Rh", "1a", 0, 0, 0], ["Rh", "4i", 0, 0.5, 0.2907], ["Sn", "1c", 0.5, 0.5, 0], ["Si", "1b", 0, 0, 0.5]], "relaxed_in": "r²SCAN", "starting_structure": "a calculated one from the Alexandria database"}, "values": {"filled_shells": {"Rh 4d": {"electrons_per_atom": 8.3, "centre_eV": -2.57, "lower_mark_eV": -5.0, "upper_mark_eV": -0.7}, "Sn 5s": {"electrons_per_atom": 1.3, "centre_eV": -8.54, "lower_mark_eV": -9.6, "upper_mark_eV": -3.2}, "Sn 5p": {"electrons_per_atom": 2.5, "centre_eV": -4.29, "lower_mark_eV": -6.0, "upper_mark_eV": -1.7}, "Si 3p": {"electrons_per_atom": 2.7, "centre_eV": -4.24, "lower_mark_eV": -5.9, "upper_mark_eV": -1.0}}, "states_at_the_fermi_level_per_eV_per_atom": 0.72, "mean_states_per_eV_per_atom_in_ranges_from_the_fermi_level": {"−1.5 to 0 eV": 1.33, "−0.3 to 0 eV": 0.79, "0 to 0.3 eV": 0.76, "0 to 1.5 eV": 0.5}, "shares_at_the_fermi_level_percent": {"Rh 4d": 82, "Si 3p": 6, "Sn 5p": 3, "Sn 5s": 2, "the rest": 7}, "states_at_the_fermi_level_per_eV_per_atom_of_its_element": {"Rh 4d": 0.83, "Sn 5s": 0.1, "Sn 5p": 0.17, "Si 3p": 0.28}}, "ground_state": {"method": "r²SCAN", "program": "our DFT code", "energy_above_hull_meV_per_atom": 86, "magnetic_order": "none"}, "notes_on_the_results": {"notes": ["Within 1.5 eV of the Fermi level the density of states, per eV and atom and averaged over about 0.1 eV, is highest (1.87) at −0.75 eV. It stays above half of that from −2.53 to −0.48 eV, which reaches beyond those 1.5 eV. Within 1.5 eV of the Fermi level it is lowest (0.13) at +1.30 eV."]}, "run_times": {"this_property": ["Our DFT code, r²SCAN single point with density of states (7 atoms, 486 k-points, 2,560-point k-mesh for the density of states): 50 s on 4 vCPUs (Intel Xeon)."]}}